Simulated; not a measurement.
{"formula": "C17H14N2O2", "space_group": "P-1", "property": "band gap", "method": {"name": "HSE06, without phonons or spin–orbit coupling, but for the values that name the coupling", "program": "dft", "known_error": ""}, "notes": ["Coordinates of k are in the reciprocal axes of the conventional cell."], "values": {"band_gap_eV": 3.46, "gap_type": "indirect, but nearly direct", "valence_top_at": "zone-boundary point k = (0.5, 0, −0.5)", "conduction_bottom_at": "zone-boundary point k = (0.5, −0.5, 0.5)", "least_direct_gap_eV": 3.49, "least_direct_gap_at": "zone-boundary point k = (0, 0.5, −0.5)", "band_gap_with_spin_orbit_eV": 3.46}, "structure": {"cell": {"a": 7.292, "b": 9.235, "c": 10.462, "alpha": 106.82, "beta": 97.11, "gamma": 102.3}, "sites": [["C", "2i", 0.005, 0.3388, 0.1231], ["C", "2i", 0.0568, 0.7007, 0.5545], ["C", "2i", 0.1246, 0.2933, 0.0267], ["C", "2i", 0.1309, 0.7169, 0.6884], ["C", "2i", 0.1669, 0.667, 0.4561], ["C", "2i", 0.1843, 0.1049, 0.1289], ["C", "2i", 0.2121, 0.1784, 0.0278], ["C", "2i", 0.2619, 0.1493, 0.652], ["C", "2i", 0.2673, 0.9343, 0.2442], ["C", "2i", 0.2929, 0.3046, 0.7323], ["C", "2i", 0.3136, 0.701, 0.7252], ["C", "2i", 0.3492, 0.6491, 0.4912], ["C", "2i", 0.3893, 0.6942, 0.1683], ["C", "2i", 0.4056, 0.0729, 0.6602], ["C", "2i", 0.4218, 0.6662, 0.6256], ["C", "2i", 0.4195, 0.8495, 0.2504], ["C", "2i", 0.467, 0.3822, 0.8224], ["H", "2i", 0.0869, 0.2883, 0.4714], ["H", "2i", 0.1095, 0.6508, 0.3508], ["H", "2i", 0.1404, 0.3582, 0.9557], ["H", "2i", 0.1232, 0.8577, 0.2258], ["H", "2i", 0.1258, 0.0873, 0.5827], ["H", "2i", 0.1843, 0.3676, 0.7269], ["H", "2i", 0.2533, 0.6334, 0.0983], ["H", "2i", 0.3021, 0.1418, 0.956], ["H", "2i", 0.2882, 0.0319, 0.3381], ["H", "2i", 0.3694, 0.7163, 0.8303], ["H", "2i", 0.3828, 0.9524, 0.5964], ["H", "2i", 0.4349, 0.6236, 0.4142], ["H", "2i", 0.4357, 0.3467, 0.3467], ["H", "2i", 0.49, 0.5032, 0.885], ["O", "2i", 0.0724, 0.5533, 0.8698], ["O", "2i", 0.2802, 0.9966, 0.1321], ["N", "2i", 0.0164, 0.7496, 0.7891], ["N", "2i", 0.0748, 0.1381, 0.2164]], "relaxed_in": "r²SCAN+rVV10", "starting_structure": "a measured one from the Crystallography Open Database"}, "ground_state": {"method": "r²SCAN+rVV10", "program": "dft", "energy_above_hull_meV_per_atom": 237, "band_gap_eV": 2.63, "magnetic_order": "none"}, "notes_on_the_results": {"notes": ["Spin–orbit coupling doesn't change the gap in r²SCAN on this structure, and so is taken not to change HSE06's."]}, "run_times": {"this_property": ["HSE06 single point with band energies (70 atoms, 18 k-points, bands at 8 k-points): 45 s on 32 vCPUs (Intel Xeon).", "r²SCAN single point, 2 runs (70 atoms): 36 s (24 k-points) and 45 s (60 k-points) on 16 vCPUs (Intel Xeon).", "r²SCAN single point with band energies, 2 runs (70 atoms, 24 k-points): 35 s (bands at 80 k-points) and 43 s (bands at 82 k-points) on 16 vCPUs (Intel Xeon).", "r²SCAN+SOC single point with band energies (70 atoms, 24 k-points, with a search for the band edges over many further k-points): 67 s on 16 vCPUs (Intel Xeon).", "Together these used 84 vCPU-minutes.", "Of these, the runs added for a study of the band edges with spin–orbit coupling (methods run: r²SCAN, r²SCAN+SOC) used 60 vCPU-minutes.", "A calculation may also rest on runs that weren't added for it."]}}